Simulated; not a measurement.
{"fragment": "SiH2Cl", "formula": "SiH2Cl", "covered_by": "F*, 20 in the cell, or 14.8 a nm²", "face": "Mo₃Si(110)", "about": "Part of a network of reactions for the thermal atomic layer deposition of Mo3Si on itself. The slab was cut from the crystal at rev-vdW-DF2's lattice (a = 4.891 Å), and is 6.7 Å thick, with its lowest 44% of atoms held and Si outermost. In rev-vdW-DF2 it had the lowest surface energy of 15 endings of 5 low-index faces that aren't polar, each in its smallest cell, at chemical potentials midway between those of the film's equilibria with its two neighbouring solids. In rev-vdW-DF2's tests of this slab with Cl, CO and an adatom, a finer k-mesh than the energies' moved an energy of adsorption by up to 0.008 eV (0.5%), a wider cell (where the site was the same) by 0.005 eV (0.3%), and more held layers by 0.05 eV (3.1%), where the percentages are of those energies' mean size.", "method": "Plane-wave PAW DFT in our DFT code. rev-vdW-DF2 made the structures and vibrations, from starts that learned potentials proposed, and r²SCAN+rVV10, optB88-vdW and RPBE are single points on those structures. optB88-vdW is close kin to rev-vdW-DF2, so their agreement shows little. RPBE has no dispersion, so it binds large fragments too weakly, to the slab and to each other. A star marks what is adsorbed. Energies are electronic, with no zero-point energy unless they say so. PET-MAD ran with D3 dispersion. The slab is Mo48Si24, with its lowest 32 atoms held, in a cell of 1.35 nm² by 22.5 Å, with a dipole correction. Its k-mesh is 2×2 shifted for structures and 3×3 shifted for energies, which are extrapolated from a Gaussian smearing of 0.2 eV. Each energy had a search for lower electronic states. rev-vdW-DF2's also tested for a magnet, and the other methods have spin only where it found one. In a bond or a structure the slab's atoms are marked (s) and the layer's (l), and z is from the slab's highest atom under the layer alone. Atoms count as bonded within 1.22 times the sum of their covalent radii plus 0.1 Å, and hollows of different stacking aren't told apart. Wavenumbers are with the slab held still, so by the reduced mass the stretch of a bond to one of its atoms is too low, by up to about half where that atom is much the lighter. The layer is held still too, so the stretch of a heavy atom's bond to one of its light atoms can be several times too low. The layer's copies are spectators, and whatever the equation names is added to them. Every structure has that same count, which stay whole on the slab but are arranged anew, and its energy is taken against the layer alone, as its own search arranged it, which needn't be the lowest way. What is added can squeeze the spectators into the rest of a small cell, which can cost more than on a wide face at this coverage. Only a metal atom that is added, bare or in a complex, may bond to spectators, and not if one of its ligands is their like. Any other bond to one counts as another species, and so as another step. Whether such a layer would form, or last at a process's temperature, isn't tested here.", "the_layer_alone_in_rev-vdW-DF2": {"copies_by_their_bonds": {"F to 1 Mo and 1 Si": 13, "F to 1 Si": 7}, "it_rebuilds_the_face": "It moves atoms of the slab by up to about 1.2 Å."}, "known_errors": ["Against 9 binding energies of H, O and small molecules on Ru, Rh and Ir, derived from measurements, the mean absolute error was 0.33 eV (29% of the mean size) in rev-vdW-DF2, 0.49 (43%) in r²SCAN+rVV10, 0.33 (29%) in optB88-vdW and 0.29 (25%) in RPBE. In rev-vdW-DF2, all of them were too strong. RPBE's error is mostly that of NH₃ and two alkanes, which it binds too weakly or not at all. In rev-vdW-DF2, 7 differences between them of over 0.2 eV (0.61 on average) were 25% off, and 100% had the right sign. So rev-vdW-DF2 missed our pass mark (0.2 eV and 25%, with differences under 50% off and 85% right in sign). Trends between faces are barely tested. No measured case had a halogen, a precursor or a large ligand, or was on Mo or a compound.", "That check is of clean faces. Among spectators only two values were checked, water's binding among O on Ru and CO's barrier to burning among O on Rh (with 0.44 of a layer, against the measured 0.5), and the mean absolute error was 0.18 eV (20% of the mean size) in rev-vdW-DF2, 0.33 (37%) in r²SCAN+rVV10, 0.18 (21%) in optB88-vdW and 0.27 (30%) in RPBE. These are too few for a pass.", "A lower arrangement may exist. A fragment that is no step's reactant has seldom had such a start.", "Of 161 random states and tops on covered faces, a search twice as long from another seed found one lower by over 0.1 eV for 29 (18%), by 1.12 eV at most, and only a higher one for 25. It found one for 1 of the 2 that had none.", "In 14 random cases with no spin in the narrower cells, VASP's r²SCAN+rVV10 gave the saddles' heights over their two ends within 0.008 eV of this program's on average (1.0% of their mean size), and 0.04 eV at worst."], "search": "The learned potential PET-MAD relaxed 120 starts, and then 64 changes to the lowest. Some were set aside, as a spectator rose out of contact with the slab (24 starts); one of the slab's atoms left its site (23 starts); it bonded to a spectator (10 starts). Another learned potential relaxed the lowest again. DFT relaxed 5 of the proposed structures.", "reaction": "SiH4(g) + HCl(g) → SiH2Cl* + 1.5 H2(g)", "its_energy_eV": {"covered": {"rev-vdW-DF2": -0.65, "r²SCAN+rVV10": -0.9, "optB88-vdW": -0.64, "RPBE": 0.52, "range": "1.42 eV, 210% of their mean size (0.26 eV without RPBE)", "signs": "differ, but only by RPBE's"}, "clean": {"rev-vdW-DF2": -1.98, "r²SCAN+rVV10": -2.02, "optB88-vdW": -1.93, "RPBE": -1.35}}, "rise_from_the_clean_face_eV": {"rev-vdW-DF2": 1.33, "r²SCAN+rVV10": 1.12, "optB88-vdW": 1.29, "RPBE": 1.87, "range": "0.75 eV, 53% of their mean size (0.21 eV without RPBE)", "signs": "agree"}, "in_rev-vdW-DF2": {"bonded": "Si to 2 Mo and 2 Si; H to 1 Mo", "bonded_on_the_clean_face": "Si to 2 Mo and 2 Si; H to 1 Mo", "bonds_to_the_slab_Å": {"Si1–Mo(s)": [2.55, 3.01], "Si1–Si(s)": [2.89, 2.9], "H2–Mo(s)": [1.89]}, "own_bonds_Å": {"Si1–H2": 1.63, "Si1–H3": 1.48, "Si1–Cl4": 2.07}, "bader_charge_e": -0.05, "bader_charges_e": {"Si1": 1.74, "H2": -0.54, "H3": -0.56, "Cl4": -0.68}, "work_function_eV": {"the_layer_alone": 6.39, "with_it": 6.2}, "wavenumbers_cm-1": "87 117 154 213 257 511 551 688 880 1202 1624 2222", "to_the_nearest_spectators_Å": ["H2–F(l) 2.18", "H2–F(l) 2.63", "Cl4–F(l) 2.82"], "structure_Å": "Si1 0.00 0.00 1.13; H2 -1.55 -0.17 0.65; H3 0.07 -1.21 1.98; Cl4 -0.16 1.45 2.61; Mo(s) -1.90 -0.16 -1.20; Mo(s) 1.08 0.02 -1.18; Si(s) -0.44 -2.23 -0.66; Si(s) -0.22 2.15 -0.79; F(l) -3.47 0.75 0.20; F(l) -3.38 -2.00 1.14; F(l) -1.38 2.62 0.35"}, "notes_on_the_results": {"doubts": ["SiH2Cl*, with the layer, moves an atom of the slab by about 1.39 Å, so it doesn't simply lie on the face as that was cut."]}, "run_times": ["a search for a fragment's layers with the learned potential PET-MAD (104 atoms): 5,550 s on 16 vCPUs (AMD EPYC).", "anneals by molecular dynamics, and relaxations with a learned potential, and not DFT (92 atoms): 136 s on one shared H100.", "relaxations with a learned potential, and not DFT, 2 runs (92 to 96 atoms): 2 to 4 s each on one shared H100.", "rev-vdW-DF2 relaxation of a slab in our DFT code, 10 runs (92 to 96 atoms): 87 to 248 s each on 16 vCPUs (AMD EPYC, Intel Xeon).", "rev-vdW-DF2 single point on a slab in our DFT code, with a search for lower electronic states, 5 runs (92 to 96 atoms): 34 to 709 s each on 16 vCPUs (AMD EPYC, Intel Xeon).", "a search for a fragment's poses with the learned potential PET-MAD (76 atoms): 143 s on 16 vCPUs (AMD EPYC).", "a search for a fragment's poses among spectators with the learned potential PET-MAD (96 atoms): 1,250 s on 16 vCPUs (AMD EPYC).", "r²SCAN+rVV10 single point on a slab in our DFT code, with a search for lower electronic states, 3 runs (92 to 96 atoms): 200 to 705 s each on 16 vCPUs (Intel Xeon).", "optB88-vdW single point on a slab in our DFT code, with a search for lower electronic states, 3 runs (92 to 96 atoms): 45 to 114 s each on 16 vCPUs (AMD EPYC, Intel Xeon).", "RPBE single point on a slab in our DFT code, with a search for lower electronic states, 3 runs (92 to 96 atoms): 42 to 96 s each on 16 vCPUs (AMD EPYC, Intel Xeon).", "rev-vdW-DF2 force constants of an adsorbate by finite differences in our DFT code (96 atoms): 784 s on 16 vCPUs (Intel Xeon)."]}